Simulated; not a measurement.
{"formula": "BaInSb", "space_group": "Cm", "property": "electric field gradients and quadrupole couplings", "method": {"name": "r²SCAN+rVV10", "program": "dft", "known_error": "In our tests on 74 crystals, 83 quadrupole couplings of various elements lay typically 10% from the measured ones, and within 25% four times in five, though small ones can be far off."}, "notes": ["The gradients are for atoms at rest. Vzz is the tensor's principal value of largest size. A coupling is the size of eQVzz/h, for the isotope's tabulated quadrupole moment Q (Stone, IAEA, INDC(NDS)-0833, 2021). A site's number counts its element's sites in the structure's order.", "Spin–orbit coupling is left out, which can move the gradients at and beside In and Sb. In our tests it moved some heavy elements' by next to nothing, and Bi's in Bi₂Se₃ by over half."], "caution": "Some of these results are doubtful; see the notes after them.", "values": {"sites": {"Ba1": {"Vzz_1e21_V_per_m2": 7.03, "asymmetry": 0.84, "isotope": "137Ba", "quadrupole_coupling_size_MHz": 40.1, "highest_NQR_line_MHz": 22.3}, "Ba2": {"Vzz_1e21_V_per_m2": -1.97, "asymmetry": 0.1, "isotope": "137Ba", "quadrupole_coupling_size_MHz": 11.2, "highest_NQR_line_MHz": 5.63}, "In1": {"Vzz_1e21_V_per_m2": -10.4, "asymmetry": 0.28, "isotope": "115In", "quadrupole_coupling_size_MHz": 195, "highest_NQR_line_MHz": 32.2}, "In2": {"Vzz_1e21_V_per_m2": 7.21, "asymmetry": 0.95, "isotope": "115In", "quadrupole_coupling_size_MHz": 135, "highest_NQR_line_MHz": 20.7}, "Sb1": {"Vzz_1e21_V_per_m2": -13.8, "asymmetry": 0.47, "Vzz_axis": "at 67° to its shortest bond (to In)", "isotope": "121Sb", "quadrupole_coupling_size_MHz": 181, "highest_NQR_line_MHz": 52.2}, "Sb2": {"Vzz_1e21_V_per_m2": -20.3, "asymmetry": 0.45, "Vzz_axis": "at 83° to its shortest bond (to In)", "isotope": "121Sb", "quadrupole_coupling_size_MHz": 267, "highest_NQR_line_MHz": 77.2}}}, "structure": {"cell": {"a": 12.721, "b": 4.931, "c": 7.02, "beta": 108.34}, "sites": [["Ba", "2a", 0, 0, 0], ["Ba", "2a", 0.3688, 0, 0.4315], ["In", "2a", 0.0908, 0, 0.5456], ["In", "2a", 0.6595, 0, 0.8847], ["Sb", "2a", 0.2945, 0, 0.8957], ["Sb", "2a", 0.6571, 0, 0.3371]], "relaxed_in": "r²SCAN+rVV10", "starting_structure": "a calculated one from the Alexandria database"}, "ground_state": {"method": "r²SCAN+rVV10", "program": "dft", "energy_above_hull_meV_per_atom": 61, "magnetic_order": "none"}, "notes_on_the_results": {"notes": ["By Löwdin's projections, Sb1's p orbital along the axis of Vzz holds 1.34 electrons, and the two across it 1.16 each on average; Sb2's p orbital along the axis of Vzz holds 1.38 electrons, and the two across it 1.13 each on average. These counts move charge from anions to cations, so they compare only between sites with like neighbours, and to about 0.03 electron. In our tests such counts followed large changes of a gradient, but not always those of about 10%.", "Where the asymmetry is near 1, Vzz's sign and axis say little.", "The remaining notes are on the crystal's structure and ground state.", "Another structure of this formula, one from Alexandria in space group Pnma, lies 61 meV per atom below the crystal.", "In r²SCAN+rVV10, a gap as narrow as this crystal's is often half the real one, or less."]}, "run_times": {"this_property": ["r²SCAN+rVV10 single point with electric field gradients (6 atoms, 216 k-points): 30 s on 4 vCPUs (AMD EPYC).", "r²SCAN+rVV10 single point (6 atoms, 216 k-points): 40 s on 4 vCPUs (AMD EPYC).", "Together these used 4.7 vCPU-minutes."]}}